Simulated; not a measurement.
{"formula": "FeTe2O5Br", "space_group": "P2_1/c", "property": "relaxed structure and ground state", "method": {"name": "LAK", "program": "VASP 6.6.1", "in_general": "The crystal is relaxed with density functional theory in VASP, a plane-wave PAW code, using LAK, a meta-GGA functional, with spin. DFT starts from a learned potential's guess (PET-MAD or PET-OMat) where that lies near the starting structure, and from the starting structure too where the guess goes far. A few collinear magnetic orders are tried wherever a moment survives, and the relaxation keeps the starting symmetry unless such an order lowers it. All this is at 0 K, for perfectly ordered crystals, without zero-point energy, spin–orbit coupling, a Hubbard U or long-range dispersion forces. VASP gives the energies, forces and stresses, and our own optimiser moves the atoms and the cell, with the stress corrected for the finite cutoff."}, "structure": {"cell": {"a": 13.629, "b": 6.671, "c": 14.667, "beta": 107.47}, "sites": [["Fe", "4e", 0.0603, 0.2031, 0.1425], ["Fe", "4e", 0.1175, 0.004, 0.4721], ["Te", "4e", 0.1058, 0.6889, 0.2102], ["Te", "4e", 0.1931, 0.5161, 0.514], ["Te", "4e", 0.2762, 0.2156, 0.3523], ["Te", "4e", 0.3609, 0.0327, 0.6295], ["Br", "4e", 0.3789, 0.6298, 0.7735], ["Br", "4e", 0.4352, 0.7259, 0.0382], ["O", "4e", 0.0102, 0.2365, 0.2509], ["O", "4e", 0.0345, 0.5119, 0.1045], ["O", "4e", 0.0881, 0.7036, 0.4486], ["O", "4e", 0.092, 0.5786, 0.6345], ["O", "4e", 0.1111, 0.2142, 0.0185], ["O", "4e", 0.1866, 0.0228, 0.3772], ["O", "4e", 0.2038, 0.2284, 0.7234], ["O", "4e", 0.2045, 0.0537, 0.8894], ["O", "4e", 0.228, 0.5829, 0.0847], ["O", "4e", 0.3365, 0.2372, 0.5407]], "relaxed_in": "LAK", "starting_structure": "a measured one from the Crystallography Open Database", "before_relaxation": {"space_group": "P2_1/c", "cell": {"a": 13.396, "b": 6.597, "c": 14.29, "beta": 108.12}, "sites": [["Fe", "4e", 0.0621, 0.2052, 0.1437], ["Fe", "4e", 0.1178, 0.0015, 0.4757], ["Te", "4e", 0.1083, 0.6904, 0.2137], ["Te", "4e", 0.197, 0.5167, 0.5191], ["Te", "4e", 0.2802, 0.2119, 0.3582], ["Te", "4e", 0.3624, 0.0342, 0.6384], ["Br", "4e", 0.3824, 0.6451, 0.7782], ["Br", "4e", 0.4348, 0.7174, 0.0434], ["O", "4e", 0.0119, 0.2437, 0.2538], ["O", "4e", 0.037, 0.5127, 0.1031], ["O", "4e", 0.089, 0.7015, 0.4479], ["O", "4e", 0.0973, 0.5774, 0.6362], ["O", "4e", 0.111, 0.2134, 0.0186], ["O", "4e", 0.1872, 0.0172, 0.3778], ["O", "4e", 0.2097, 0.2294, 0.7245], ["O", "4e", 0.2108, 0.0527, 0.8921], ["O", "4e", 0.2281, 0.5882, 0.0908], ["O", "4e", 0.3348, 0.2381, 0.545]]}}, "values": {"volume_Å3_per_atom": 17.67, "density_g_per_cm3": 4.92, "formation_energy_eV_per_atom": -1.252, "band_gap_eV": 1.89, "least_direct_gap_eV": 1.91, "magnetic_order": "ferrimagnetic", "net_spin_moment_μB_per_formula_unit": 0.0, "largest_atomic_spin_moment_μB": 3.92}, "measured": ["Measured at 291 K: a = 13.396 Å, b = 6.597 Å, c = 14.290 Å and β = 108.12° (Becker et al., Journal of the American Chemical Society, 2006; COD 4101394). The relaxed volume is 6.0% larger. In the measured cell, the relaxed fractional coordinates put every atom within 0.13 Å of its measured place."], "notes_on_the_results": {"notes": ["Relaxed FeTe₂O₅Br: space group P2_1/c, 72 atoms in the primitive cell, 17.67 Å³ per atom, 4.92 g/cm³", "Neighbours: Fe1 has 6 O at 1.92 to 2.14 Å [FeO₆ octahedron, uneven bonds, angles 77 to 108°]. Fe2 has 6 O (5 at 1.90 to 2.05 and 1 at 2.53 Å) [FeO₆ octahedron, uneven bonds, angles 73 to 105°]. Te1 and Te2 have 3 O at 1.86 to 1.96 Å [TeO₃ trigonal pyramid]. Te3 has 3 O (1 at 1.88, 1 at 1.89 and 1 at 1.98 Å) and 1 Br at 3.09 Å [TeO₃ trigonal pyramid]. Te4 has 2 O at 1.85 and 1.90 Å (96° apart) and 1 Br at 2.57 Å [TeO₂Br trigonal pyramid]. Br1 has 1 Te at 3.09 Å. Br2 has 1 Te at 2.57 Å. O1, O4, O6, O7 and O9 have 1 Te at 1.86 to 1.90 Å and 1 Fe at 1.90 to 2.01 Å (Te–O–Fe 126 to 141°). O2 has 1 Te at 1.96 Å and 3 Fe (1 at 2.04, 1 at 2.14 and 1 at 2.53 Å). O3 and O5 have 1 Te at 1.91 to 1.93 Å and 2 Fe at 2.01 to 2.13 Å. O8 has 2 Te at 1.94 and 1.98 Å (129° apart). O10 has 1 Te at 1.85 Å. The shortest Fe–Fe distance is 3.21 Å.", "The strongest bonds, judged by their lengths, form layers, and the shortest contact between those is Te–Br at 3.46 Å.", "Formation energy: −1.252 eV per atom, from ferromagnetic bcc Fe (space group Im-3m), trigonal Te (space group P3_121), solid Br₂ (space group Cmce) and O₂ molecules.", "Magnetism: undecided, since a doubled cell would be over our limit of 80 atoms, and so no order that alternates from cell to cell was tried. The results here are for the lowest order that was found without doubling the cell, which is ferrimagnetic, with no net moment. Its opposed Fe moments are equal, as in an antiferromagnet, and it counts as ferrimagnetic only because no symmetry relates their sites. Spins are opposed in all of the Fe1–Fe2 pairs at 3.21 Å and in all at 3.44 Å. The moments within atomic spheres, whose radii are about 0.4 of each atom's shortest bond and so grow with it, are Fe1 3.92, Fe2 −3.87, O1 0.13, O4 0.12, O6 −0.16, O7 0.09, O9 −0.11 μB.", "This is the lowest state found from eight collinear starts. On the structure relaxed from parallel spins, rougher runs with fewer k-points give the states these energies in meV per Fe, by the share of Fe1–Fe2 pairs that are opposed: this order (all at 3.19 Å, all at 3.43 Å and all at 4.86 Å), −16.5; all at 3.19 Å, all at 3.43 Å and none at 4.86 Å, −15.5; none at 3.19 Å, all at 3.43 Å and all at 4.86 Å, −13.7; none at 3.19 Å, all at 3.43 Å and none at 4.86 Å, −11.1; parallel, 0. With each relaxed and with the full k-points, this state lies 17.7 meV per Fe below parallel spins. The list leaves out further states, from −8.2 up.", "Band gap (LAK): 1.89 eV, indirect, from a point near k = (0, 0.25, 0) to the zone-boundary point k = (0.5, 0, 0). Both edges belong to the spin of the positive moments. The least direct gap within one spin is 1.91 eV, at a point near k = (0, 0.17, 0). Here k is in the reciprocal axes of the conventional cell."]}, "run_times": {"this_calculation": ["The learned potential PET-OMat, first guess at the structure, which DFT may not use (72 atoms): 17 s on 4 vCPUs (AMD EPYC).", "VASP, LAK single point, 9 runs (72 atoms, 9 k-points, light settings): from 23 min to 89 min (spin-polarised) on 16 vCPUs, summing to 7.6 h.", "The learned potential PET-OMat, finite-difference Hessian to precondition DFT's relaxation, 6 runs (72 atoms): 30 to 54 s each on 4 vCPUs (AMD EPYC), summing to 3.7 min.", "VASP, LAK relaxation, 6 runs (72 atoms, spin-polarised): from 2.6 h (24 k-points, 3 steps) to 7.3 h (9 k-points, 10 steps) on 32 vCPUs, summing to 27 h.", "VASP, LAK single point with band energies (72 atoms, 24 k-points, bands at 111 k-points, spin-polarised): 6.9 h on 32 vCPUs (Intel Xeon).", "Together these used 1210 vCPU-hours."]}}